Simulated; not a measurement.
{"formula": "YAgF4", "space_group": "P4/mmm", "property": "spin–orbit splittings at the band edges", "method": {"name": "r²SCAN with spin–orbit coupling", "program": "dft", "known_error": "In our tests on 11 semiconductors with no atom heavier than tellurium, r²SCAN's split-off energies were typically 5% under the measured ones (in Carrier and Wei, arXiv:cond-mat/0403409), while its gaps are usually too narrow, and its spin splittings have had only one test against measurement (Sakano et al., arXiv:1205.3005)."}, "notes": ["The bands, and so the gap, were made self-consistent with spin–orbit coupling, with no atom moved.", "The crystal has an inversion, which with time reversal keeps every level twofold, so no band's spins are split.", "The remaining notes are on the crystal's structure and ground state.", "r²SCAN puts Cu's and Ag's filled d levels too high, so such a compound's gap is typically 1 to 2 eV too narrow, and can close."], "caution": "The crystal's structure or ground state is in some doubt; see the notes after the results.", "structure": {"cell": {"a": 3.817, "c": 5.851}, "sites": [["Ag", "1a", 0, 0, 0], ["Y", "1d", 0.5, 0.5, 0.5], ["F", "4i", 0, 0.5, 0.2852]], "relaxed_in": "r²SCAN", "starting_structure": "a calculated one, made by putting other elements into a structure from the Materials Project or the Crystallography Open Database and relaxing it with the learned potential PET-OMat"}, "values": {"r²SCAN_gap_without_the_coupling_eV": 3.18, "r²SCAN_gap_with_the_coupling_eV": 3.05, "valence_top_at": "Γ", "conduction_bottom_at": "Γ", "valence_spin_splitting_meV": 0, "valence_spin_splitting_coefficient_α_eV_Å": 0, "conduction_spin_splitting_meV": 0, "conduction_spin_splitting_coefficient_α_eV_Å": 0}, "ground_state": {"method": "r²SCAN", "program": "dft", "energy_above_hull_meV_per_atom": 43, "magnetic_order": "none"}, "notes_on_the_results": {"notes": ["Without the coupling, neither edge is a threefold level that lies clear of the other bands, so no split-off energy is given.", "The remaining notes are on the crystal's structure and ground state.", "The crystal lies 43 meV per atom above another structure of this formula, one built by analogy with a form of KGdF₄, in space group Pnma."]}, "run_times": {"this_property": ["r²SCAN+SOC single point with band energies (6 atoms, 100 k-points, with a search for the band edges over many further k-points): 6 s on 16 vCPUs (AMD EPYC)."]}}